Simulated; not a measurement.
{"formula": "KNbS6", "space_group": "Cc", "property": "electric field gradients and quadrupole couplings", "method": {"name": "r²SCAN", "program": "dft", "known_error": "In our tests on 74 crystals, 83 quadrupole couplings of various elements lay typically 10% from the measured ones, and within 25% four times in five, though small ones can be far off."}, "notes": ["The gradients are for atoms at rest. Vzz is the tensor's principal value of largest size. A coupling is the size of eQVzz/h, for the isotope's tabulated quadrupole moment Q (Stone, IAEA, INDC(NDS)-0833, 2021). A site's number counts its element's sites in the structure's order.", "The remaining notes are on the crystal's structure and ground state.", "The gap in r²SCAN is typically 20 to 30% too narrow, by our tests."], "caution": "Some of these results are doubtful; see the notes after them.", "values": {"sites": {"K": {"Vzz_1e21_V_per_m2": 1.1, "asymmetry": 0.6, "isotope": "39K", "quadrupole_coupling_size_MHz": 1.6, "highest_NQR_line_MHz": 0.848}, "Nb": {"Vzz_1e21_V_per_m2": 3.38, "asymmetry": 0.69, "Vzz_axis": "at 71° to its shortest bond (to S)", "isotope": "93Nb", "quadrupole_coupling_size_MHz": 26.1, "highest_NQR_line_MHz": 4.18}, "S1": {"Vzz_1e21_V_per_m2": 22.4, "asymmetry": 0.81, "isotope": "33S", "quadrupole_coupling_size_MHz": 37.5, "highest_NQR_line_MHz": 20.7}, "S2": {"Vzz_1e21_V_per_m2": 20.7, "asymmetry": 0.77, "isotope": "33S", "quadrupole_coupling_size_MHz": 34.8, "highest_NQR_line_MHz": 19.0}, "S3": {"Vzz_1e21_V_per_m2": 21.7, "asymmetry": 0.81, "isotope": "33S", "quadrupole_coupling_size_MHz": 36.5, "highest_NQR_line_MHz": 20.1}, "S4": {"Vzz_1e21_V_per_m2": 20.6, "asymmetry": 0.2, "isotope": "33S", "quadrupole_coupling_size_MHz": 34.6, "highest_NQR_line_MHz": 17.4}, "S5": {"Vzz_1e21_V_per_m2": 19.8, "asymmetry": 0.22, "isotope": "33S", "quadrupole_coupling_size_MHz": 33.2, "highest_NQR_line_MHz": 16.8}, "S6": {"Vzz_1e21_V_per_m2": 20.0, "asymmetry": 0.32, "isotope": "33S", "quadrupole_coupling_size_MHz": 33.6, "highest_NQR_line_MHz": 17.1}}}, "structure": {"cell": {"a": 7.927, "b": 13.702, "c": 7.268, "beta": 93.26}, "sites": [["K", "4a", 0, 0.1694, 0], ["Nb", "4a", 0.0043, 0.4856, 0.7302], ["S", "4a", 0.0989, 0.3156, 0.6456], ["S", "4a", 0.1918, 0.371, 0.1882], ["S", "4a", 0.1982, 0.0284, 0.307], ["S", "4a", 0.2424, 0.4753, 0.9953], ["S", "4a", 0.3611, 0.1021, 0.4872], ["S", "4a", 0.4118, 0.1275, 0.9694]], "relaxed_in": "r²SCAN", "starting_structure": "a guess, made by putting other elements into another crystal's structure, and relaxing or resizing it with learned potentials"}, "ground_state": {"method": "r²SCAN", "program": "dft", "energy_above_hull_meV_per_atom": 0, "magnetic_order": "none"}, "notes_on_the_results": {"notes": ["By Löwdin's projections, Nb's d orbitals hold 3.90 electrons, and dxy + dx²−y² − (dxz + dyz)/2 − dz² is +0.04, with z along the axis of Vzz. These counts move charge from anions to cations, so they compare only between sites with like neighbours, and to about 0.03 electron. A positive imbalance makes Vzz more positive, but uneven p orbitals, which aren't counted, often outweigh it.", "Where the asymmetry is near 1, Vzz's sign and axis say little."]}, "run_times": {"this_property": ["r²SCAN single point with electric field gradients (16 atoms, 96 k-points): 10 s on 16 vCPUs (AMD EPYC).", "r²SCAN single point (16 atoms, 96 k-points): 13 s on 16 vCPUs (Intel Xeon).", "Together these used 6.1 vCPU-minutes."]}}